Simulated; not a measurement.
{"formula": "Ga3Al2P3S3", "space_group": "Pmm2", "property": "orbital make-up of the electronic states", "method": {"name": "r²SCAN, with Löwdin's projections of the states", "program": "our DFT code", "known_error": "In our tests on 61 crystals, our DFT code and VASP agreed within 0.05 eV on a centre and 1 point on a share nine times in ten, but another choice of orbitals often changes a share by 10 to 60% of itself, and typically moves a centre by 0.1 eV, or by 0.3 for an early metal's d and 0.7 for a metal's p."}, "notes": ["Our DFT code projects the states on free atoms' orbitals, made orthogonal by Löwdin's method, and our own script averages over energy, so counts and shares are approximate.", "A shell's centre is the mean energy of the middle 80% of its filled states, over all its element's atoms, and its marks are the means around their 10% and 90% points. Its count includes its share of the bonds, so a formally empty shell has one too.", "Energies are from the valence-band top, and states are counted down to −17 eV. A shell may have gaps between its marks, so its centre is a mean and needn't be a level. Weight in a distant band can pull a mark far out, and the centre too.", "The shares of the highest filled and the lowest empty state are means over any states that are degenerate with them. Those within 0.3 eV can differ, since a flatter band nearby can outweigh that state.", "The rest of the states lies in shells that aren't named, such as most elements' outer s, or in no orbital, as between the atoms.", "The remaining notes are on the crystal's structure and ground state.", "The gap in r²SCAN is typically 20 to 30% too narrow, by our tests."], "values": {"filled_shells": {"Ga 4s": {"electrons_per_atom": 1.0, "centre_eV": -7.25, "lower_mark_eV": -12.1, "upper_mark_eV": -3.7}, "Ga 4p": {"electrons_per_atom": 1.8, "centre_eV": null, "lower_mark_eV": null, "upper_mark_eV": -1.4}, "Al 3p": {"electrons_per_atom": 1.6, "centre_eV": null, "lower_mark_eV": null, "upper_mark_eV": -1.9}, "P 3p": {"electrons_per_atom": 3.8, "centre_eV": -2.96, "lower_mark_eV": -6.3, "upper_mark_eV": -1.0}, "S 3p": {"electrons_per_atom": 4.7, "centre_eV": -2.8, "lower_mark_eV": -5.6, "upper_mark_eV": -0.9}}, "shares_within_0.3_eV_of_the_valence_band_top_percent": {"S 3p": 82, "P 3p": 11, "Al 3p": 3, "Ga 4p": 2, "the rest": 2}, "shares_within_0.3_eV_of_the_conduction_band_bottom_percent": {"Ga 4p": 38, "Al 3p": 17, "Ga 4s": 5, "S 3p": 5, "P 3p": 5, "the rest": 30}, "shares_of_the_highest_filled_state_percent": {"S 3p": 74, "P 3p": 18, "Ga 4p": 4, "Al 3p": 2, "the rest": 2}, "shares_of_the_lowest_empty_state_percent": {"Ga 4p": 45, "Al 3p": 19, "S 3p": 4, "P 3p": 1, "the rest": 32}}, "structure": {"cell": {"a": 3.784, "b": 11.364, "c": 5.423}, "sites": [["Ga", "1a", 0, 0, 0], ["Ga", "2h", 0.5, 0.1678, 0.492], ["Al", "2g", 0, 0.344, 0.9824], ["P", "1c", 0.5, 0, 0.7445], ["P", "2g", 0, 0.1737, 0.2393], ["S", "1b", 0, 0.5, 0.2175], ["S", "2h", 0.5, 0.3362, 0.7348]], "relaxed_in": "r²SCAN", "starting_structure": "a calculated one, made by putting other elements into a structure from the Materials Project or the Crystallography Open Database and relaxing it with the learned potential PET-OMat"}, "ground_state": {"method": "r²SCAN", "program": "our DFT code", "energy_above_hull_meV_per_atom": 37, "magnetic_order": "none"}, "notes_on_the_results": {"notes": ["Part of Ga 4p lies far down, among the s bands, which pull its lower mark down to −11.5 eV, and can pull its centre too, which comes out at −4.85 eV, so neither is given as a value.", "Part of Al 3p lies far down, among the s bands, which pull its lower mark down to −13.0 eV, and can pull its centre too, which comes out at −5.99 eV, so neither is given as a value."]}, "run_times": {"this_property": ["Our DFT code, r²SCAN single point with density of states (11 atoms, 105 k-points, 750-point k-mesh for the density of states): 23 s on 16 vCPUs (AMD EPYC)."]}}